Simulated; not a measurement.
{"formula": "Y6Al2O", "space_group": "Fm-3m", "property": "phonon spectrum", "method": {"name": "harmonic phonons by finite displacements in r²SCAN", "program": "The DFT code for the forces and phonopy 4.13 for the interpolation, with our own scripts for the force constants and sums", "known_error": "In our tests on crystals that r²SCAN makes magnetic metals, the highest optical frequency at Γ, without any longitudinal shift, was typically 4% from the measured one and at worst 19% (12 crystals), but it gave a stable ferromagnet (hcp Co) a large imaginary mode in two programs."}, "notes": ["The force constants are from frozen waves at 4 distinct wavevectors, on a superlattice that is at least 13 Å across.", "Its magnetic state has less symmetry than its space group, as has any distortion that comes with it, which can split modes, and where it makes two kinds of one named point, the softer is listed.", "The electrons are smeared by 0.15 eV, which weakens any anomaly that comes from the Fermi surface.", "The sums over the modes are given whether or not the crystal survives to each temperature, and leave out anharmonicity, thermal expansion, the electrons' part and the spins' part.", "The k-points can move a metal's low modes far: in our tests a denser mesh raised one by half in one metal, and made a large imaginary one real in another.", "The spectrum is that of this magnetic state, and weak moments that the real metal lacks could hide an instability.", "An instability that the Fermi surface causes between the calculated wavevectors could be missed, as could a weak one to a uniform strain.", "The Debye temperature is that of a Debye spectrum with the same mean frequency, and can lie far from the usual one, which rests on the sound waves.", "The dispersion's lines are in the reciprocal axes of the conventional cell, and run from Γ up to the wave that doubles the primitive cell. A point with * is interpolated, which is least sure for the lowest branches, and can make a real mode imaginary. The moments make some equivalent directions unlike. Each line is only one of those, and its indices don't say which."], "caution": "The crystal's structure or ground state is in some doubt; see the notes after the results.", "values": {"has_imaginary_modes": false, "highest_frequency_cm-1": 357, "optical_frequencies_at_gamma_cm-1": [49, 50, 50, 118, 120, 120, 125, 125, 125, 134, 142, 142, 161, 161, 180, 181, 183, 183, 187, 187, 215, 351, 351, 357], "frequencies_at_zone_boundary_cm-1": {"X": [43, 82, 84, 86, 95, 97, 97, 102, 104, 104, 106, 124, 139, 141, 147, 155, 156, 182, 185, 188, 194, 195, 196, 207, 329, 335, 344], "L": [54, 55, 65, 67, 92, 93, 99, 106, 107, 108, 113, 118, 136, 141, 142, 151, 178, 181, 182, 186, 189, 196, 198, 211, 341, 342, 353]}, "dispersion_cm-1": {"(ζ, 0, 0)": {"ζ = 0": [0, 0, 0, 49, 50, 50, 118, 120, 120, 125, 125, 125, 134, 141, 141, 161, 161, 180, 181, 183, 183, 187, 187, 215, 351, 351, 357], "ζ = 1/2*": [45, 49, 52, 68, 69, 77, 105, 112, 115, 122, 125, 127, 134, 137, 143, 159, 161, 181, 184, 185, 187, 188, 190, 211, 342, 344, 352], "ζ = 1": [43, 82, 84, 86, 95, 97, 97, 102, 104, 104, 106, 124, 139, 141, 147, 155, 156, 182, 185, 188, 194, 195, 196, 207, 329, 335, 344]}, "(ζ, ζ, 0)": {"ζ = 0": [0, 0, 0, 49, 50, 50, 118, 120, 120, 125, 125, 125, 134, 141, 141, 161, 161, 180, 181, 183, 183, 187, 187, 215, 351, 351, 357], "ζ = 1/2*": [52, 56, 70, 72, 77, 94, 97, 104, 110, 115, 124, 124, 131, 138, 150, 152, 169, 184, 184, 185, 191, 192, 195, 208, 342, 342, 348], "ζ = 1": [43, 82, 84, 86, 95, 97, 97, 102, 104, 104, 106, 124, 139, 141, 147, 155, 156, 182, 185, 188, 194, 195, 196, 207, 329, 335, 344]}, "(ζ, ζ, ζ)": {"ζ = 0": [0, 0, 0, 49, 50, 50, 118, 120, 120, 125, 125, 125, 134, 141, 141, 161, 161, 180, 181, 183, 183, 187, 187, 215, 351, 351, 357], "ζ = 1/4*": [35, 37, 54, 55, 68, 73, 113, 113, 115, 120, 123, 124, 136, 140, 140, 157, 170, 179, 182, 183, 185, 189, 193, 213, 346, 346, 355], "ζ = 1/2": [54, 55, 65, 67, 92, 93, 99, 106, 107, 108, 113, 118, 136, 141, 142, 151, 178, 181, 182, 186, 189, 196, 198, 211, 341, 342, 353]}}, "density_of_states": {"bin_width_cm-1": 20, "percent_of_modes": [0, 1, 6, 8, 10, 13, 12, 8, 4, 22, 4, 0, 0, 0, 0, 0, 4, 7]}, "mean_frequency_cm-1": 155, "mean_frequency_by_element_cm-1": {"Y": 118, "Al": 186, "O": 323}, "debye_temperature_of_the_mean_frequency_K": 298, "widest_gap_cm-1": 114, "branch_groups": [{"branches": 24, "range_cm-1": [0, 215], "kinetic_energy_percent": {"Y": 74, "Al": 25}}, {"branches": 3, "range_cm-1": [329, 357], "kinetic_energy_percent": {"O": 90}}], "zero_point_energy_meV_per_atom": 28.9, "vibrational_free_energy_meV_per_atom": {"50 K": 28, "100 K": 24, "200 K": 2, "298 K": -30, "600 K": -172, "1000 K": -420}, "vibrational_entropy_J_per_K_mol_atoms": {"50 K": 4.3, "100 K": 13.2, "200 K": 26.9, "298 K": 36.0, "600 K": 52.9, "1000 K": 65.6}, "isochoric_heat_capacity_J_per_K_mol_atoms": {"50 K": 8.5, "100 K": 16.8, "200 K": 22.1, "298 K": 23.6, "600 K": 24.6, "1000 K": 24.8}, "isochoric_specific_heat_at_298_K_J_per_g_K": 0.352, "mean_on_site_force_constant_N_per_m": {"Y": 85, "Al": 56, "O": 102}, "rms_displacement_along_one_axis_at_298_K_Å": {"Y": 0.102, "Al": 0.101, "O": 0.093}, "rms_displacement_along_one_axis_at_0_K_Å": {"Y": 0.044, "Al": 0.059, "O": 0.06}}, "structure": {"cell": {"a": 9.569}, "sites": [["Y", "24e", 0.2476, 0, 0], ["Al", "8c", 0.25, 0.25, 0.25], ["O", "4a", 0, 0, 0]], "relaxed_in": "r²SCAN", "starting_structure": "a calculated one from the Alexandria database"}, "ground_state": {"method": "r²SCAN", "program": "dft", "energy_above_hull_meV_per_atom": 77, "magnetic_order": "antiferromagnetic"}, "notes_on_the_results": {"notes": ["The zone's boundary is listed only where a wave doubles the cell. The softest mode there has 100% of its kinetic energy on Y, and moves the atoms mostly across the wavevector. Y moves furthest.", "The forces are those of its calculated antiferromagnetic order at 0 K.", "The remaining notes are on the crystal's structure and ground state.", "DFT often gives a metal weak moments that the real one lacks, so this one's may not be real.", "In its magnetic order, a distortion strains the crystal by up to 0.4%, which is averaged out in the structure that is given."]}, "run_times": {"this_property": ["r²SCAN single point, 31 runs (spin-polarised): from 55 s (18 atoms, 256 k-points) to 12 min (36 atoms, 128 k-points) on 16 vCPUs, summing to 3.1 h.", "phonopy, phonon spectrum and thermal properties from given force constants (9 atoms): 2 s on 4 vCPUs (AMD EPYC).", "phonopy, phonon density of states from given force constants (9 atoms): 2 s on 4 vCPUs (AMD EPYC).", "phonopy, phonon dispersion from given force constants (9 atoms): 1 s on 4 vCPUs (AMD EPYC).", "Together these used 50 vCPU-hours."]}}